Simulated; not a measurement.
{"formula": "La6Pd2N", "space_group": "P2_1/c", "property": "orbital make-up of the electronic states", "method": {"name": "r²SCAN, with Löwdin's projections of the states", "program": "our DFT code", "known_error": "In our tests on 61 crystals, our DFT code and VASP agreed within 0.05 eV on a centre and 1 point on a share nine times in ten, but another choice of orbitals often changes a share by 10 to 60% of itself, and typically moves a centre by 0.1 eV, or by 0.3 for an early metal's d and 0.7 for a metal's p."}, "notes": ["Our DFT code projects the states on free atoms' orbitals, made orthogonal by Löwdin's method, and our own script averages over energy, so counts and shares are approximate.", "A shell's centre is the mean energy of the middle 80% of its filled states, over all its element's atoms, and its marks are the means around their 10% and 90% points. Its count includes its share of the bonds, so a formally empty shell has one too.", "What a shell has below the lowest energy that is counted, as in the 2s bands of N, O and F, is left out, so its count can be short.", "Energies are from the Fermi level, and states are counted down to −12 eV. A shell may have gaps between its marks, so its centre is a mean and needn't be a level. Weight in a distant band can pull a mark far out, and the centre too.", "Densities of states are of both spins, and are converged to about 5%, except beside narrow peaks and in dips. Those at the Fermi level are averaged over about 0.1 eV, so beside a steep edge they take in its tail.", "The rest of the states lies in shells that aren't named, such as most elements' outer s, or in no orbital, as between the atoms. Most metals' empty p shells aren't projected on, so their neighbours' counts and shares take in part of that weight.", "The d shell of La is wide enough to take in part of the neighbours' states, so its weight in the filled states and at the Fermi level can be too high.", "The f shell of La is empty in the free atom, so its count is mixed in from other states, and its weight in the filled states and at the Fermi level depends much on the projection."], "structure": {"cell": {"a": 6.764, "b": 7.373, "c": 12.257, "beta": 122.26}, "sites": [["La", "4e", 0.113, 0.1941, 0.4419], ["La", "4e", 0.2556, 0.6657, 0.4384], ["La", "4e", 0.36, 0.0341, 0.234], ["Pd", "4e", 0.1844, 0.104, 0.7423], ["N", "2a", 0, 0, 0]], "relaxed_in": "r²SCAN", "starting_structure": "a calculated one from the Alexandria database"}, "values": {"filled_shells": {"La 5d": {"electrons_per_atom": 2.0, "centre_eV": -1.52, "lower_mark_eV": -3.6, "upper_mark_eV": -0.2}, "La 4f": {"electrons_per_atom": 0.1, "centre_eV": -1.83, "lower_mark_eV": -3.6, "upper_mark_eV": -0.2}, "Pd 4d": {"electrons_per_atom": 9.2, "centre_eV": -3.48, "lower_mark_eV": -3.8, "upper_mark_eV": -3.1}, "N 2p": {"electrons_per_atom": 3.9, "centre_eV": -3.24, "lower_mark_eV": -3.7, "upper_mark_eV": -2.2}}, "states_at_the_fermi_level_per_eV_per_atom": 0.9, "mean_states_per_eV_per_atom_in_ranges_from_the_fermi_level": {"−1.5 to 0 eV": 0.81, "−0.3 to 0 eV": 0.98, "0 to 0.3 eV": 0.98, "0 to 1.5 eV": 1.22}, "shares_at_the_fermi_level_percent": {"La 5d": 74, "La 4f": 7, "Pd 4d": 4, "N 2p": 1, "the rest": 15}, "states_at_the_fermi_level_per_eV_per_atom_of_its_element": {"La 5d": 1.0, "La 4f": 0.089, "Pd 4d": 0.14, "N 2p": 0.094}}, "ground_state": {"method": "r²SCAN", "program": "our DFT code", "energy_above_hull_meV_per_atom": 17, "magnetic_order": "none"}, "notes_on_the_results": {"notes": ["Within 1.5 eV of the Fermi level the density of states, per eV and atom and averaged over about 0.1 eV, is highest (1.65) at the upper end of that range. Within 1.5 eV of the Fermi level it is lowest (0.088) at the lower end of that range."]}, "run_times": {"this_property": ["Our DFT code, r²SCAN single point with density of states (18 atoms, 120 k-points, 630-point k-mesh for the density of states): 88 s on 16 vCPUs (AMD EPYC)."]}}